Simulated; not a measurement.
{"formula": "TiAu3Zn2", "space_group": "P4/mmm", "property": "orbital make-up of the electronic states", "method": {"name": "r²SCAN, with Löwdin's projections of the states", "program": "our DFT code", "known_error": "In our tests on 61 crystals, our DFT code and VASP agreed within 0.05 eV on a centre and 1 point on a share nine times in ten, but another choice of orbitals often changes a share by 10 to 60% of itself, and typically moves a centre by 0.1 eV, or by 0.3 for an early metal's d and 0.7 for a metal's p."}, "notes": ["Our DFT code projects the states on free atoms' orbitals, made orthogonal by Löwdin's method, and our own script averages over energy, so counts and shares are approximate.", "A shell's centre is the mean energy of the middle 80% of its filled states, over all its element's atoms, and its marks are the means around their 10% and 90% points. Its count includes its share of the bonds, so a formally empty shell has one too.", "In our tests against measurement (in arXiv:1505.05245 and arXiv:2007.11150), r²SCAN put the d states of Zn and Cd 1.6 to 3.2 eV too high.", "Energies are from the Fermi level, and states are counted down to −12 eV, or −17 for Ti 3d and Zn 3d. A shell may have gaps between its marks, so its centre is a mean and needn't be a level. Weight in a distant band can pull a mark far out, and the centre too.", "Densities of states are of both spins, and are converged to about 5%, except beside narrow peaks and in dips. Those at the Fermi level are averaged over about 0.1 eV, so beside a steep edge they take in its tail.", "These states are calculated without spin–orbit coupling, which would split Au 5d.", "The remaining notes are on the crystal's structure and ground state.", "r²SCAN can give a metal moments that are too large, or that the real one lacks, and can choose the wrong order."], "caution": "Some of these results are doubtful; see the notes after them.", "values": {"filled_shells": {"Ti 3d": {"electrons_per_atom": 2.9, "centre_eV": -1.83, "lower_mark_eV": -5.6, "upper_mark_eV": -0.2}, "Au 5d": {"electrons_per_atom": 9.7, "centre_eV": -5.12, "lower_mark_eV": -6.8, "upper_mark_eV": -3.7}, "Zn 3d": {"electrons_per_atom": 10.0, "centre_eV": -7.84, "lower_mark_eV": -8.2, "upper_mark_eV": -6.7}}, "states_at_the_fermi_level_per_eV_per_atom": 0.44, "mean_states_per_eV_per_atom_in_ranges_from_the_fermi_level": {"−1.5 to 0 eV": 0.46, "−0.3 to 0 eV": 0.46, "0 to 0.3 eV": 0.41, "0 to 1.5 eV": 0.47}, "shares_at_the_fermi_level_percent": {"Ti 3d": 47, "Au 5d": 10, "the rest": 42}, "states_at_the_fermi_level_per_eV_per_atom_of_its_element": {"Ti 3d": 1.24, "Au 5d": 0.085, "Zn 3d": 0.005}}, "structure": {"cell": {"a": 3.068, "c": 10.262}, "sites": [["Ti", "1a", 0, 0, 0], ["Au", "1d", 0.5, 0.5, 0.5], ["Au", "2h", 0.5, 0.5, 0.1759], ["Zn", "2g", 0, 0, 0.3377]], "relaxed_in": "r²SCAN", "starting_structure": "a calculated one from the Alexandria database"}, "ground_state": {"method": "r²SCAN", "program": "our DFT code", "energy_above_hull_meV_per_atom": 18, "magnetic_order": "antiferromagnetic", "kind_of_order_is_decided_in_this_method": false}, "notes_on_the_results": {"notes": ["Within 1.5 eV of the Fermi level the density of states, per eV and atom and averaged over about 0.1 eV, is highest (0.70) at the upper end of that range. Within 1.5 eV of the Fermi level it is lowest (0.34) at +0.45 eV.", "The rest of the states lies in shells that aren't named, such as most elements' outer s, or in no orbital, as between the atoms. At the Fermi level it is so large that the named shells are a poor description. Most metals' empty p shells aren't projected on, so their neighbours' counts and shares take in part of that weight.", "The remaining notes are on the crystal's structure and ground state.", "The magnetic order is undecided, since the lowest states are too close to rank with confidence."]}, "run_times": {"this_property": ["Our DFT code, r²SCAN single point with density of states (12 atoms, 432 k-points, 1,764-point k-mesh for the density of states, spin-polarised): 30 s on 16 vCPUs (AMD EPYC)."]}}